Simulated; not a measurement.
{"series": "Core levels after adsorption of the compounds MF6 on fluorinated monoclinic HfO₂(-111), with 18.3 F per nm²", "what_changes": "the central atom M", "about": "These values are gathered from the members' own records, and the series may have further members that aren't given here. A pair of members is compared in the methods that have both. The methods disagree on it if two put it in opposite orders, each by more than any stated margin, and it's otherwise too close to tell if one is within that margin. Signs are counted likewise. A percentage is null where the mean size is within the margin. Agreement between methods doesn't show that they're right.", "quantities": [{"quantity": "shift of the named atom's line from the free molecule's, in eV", "methods_and_checks": ["Plane-wave PAW DFT in VASP 6.6.1, as the difference of total energies with and without a core hole, corrected on a surface for the hole's periodic images. Each functional takes the same structure, which r²SCAN+rVV10 in our DFT code relaxed, mostly from a learned potential's proposal. Each element's binding energies are tied to one measured line, so the functionals' agreement on their size shows little, and it's their changes between members that test them. The runs have a frozen core, and on our test molecules r²SCAN's 2p shifts of Al, Si, P and S were on average 6 to 7% larger than all-electron PySCF's, by up to 0.6 eV, and some metals' were off by as large a share or more. A small shift whose initial- and final-state parts nearly cancel can be off by a larger one. A member with unlike atoms of an element gives the sort that its note names. Unless the quantity names an element, that atom can be of another element from one member to the next, as the one that binds comes first. Outside metals each face has its own zero, its vacuum level, so a change of binding energy between faces includes that of their potentials, and spectra wouldn't show it as it stands. Members can differ in their site and coverage, and their own records have the known errors."], "members": [{"member": "MoF6", "note": "3d5/2 of Mo in MoF6, bonded to 6 F; counted from free MoF6's Mo bonded to 6 F; its own record has a doubt; its sort is unchecked against measurements. Its energy was slow to settle, probably as electrons drifted into a level that the hole pulls down, so every functional's value may include some or all of that transfer.", "PBEsol": -1.17}, {"member": "WF6", "note": "4f7/2 of W in WF6, bonded to 6 F; counted from free WF6's W bonded to 6 F; its own record has a doubt; its sort is unchecked against measurements. Its energy was slow to settle, probably as electrons drifted into a level that the hole pulls down, so every functional's value may include some or all of that transfer. Its values, but for PBEsol's, are from a second start, which stops sooner, with less transfer of electrons, and where a transfer is real the first may be the better.", "HSE06": -0.08, "PBEsol": -0.22}]}, {"quantity": "F 1s binding energy from the clean face's vacuum level, in eV", "methods_and_checks": ["Plane-wave PAW DFT in VASP 6.6.1, as the difference of total energies with and without a core hole, corrected on a surface for the hole's periodic images. Each functional takes the same structure, which r²SCAN+rVV10 in our DFT code relaxed, mostly from a learned potential's proposal. Each element's binding energies are tied to one measured line, so the functionals' agreement on their size shows little, and it's their changes between members that test them. The runs have a frozen core, and on our test molecules r²SCAN's 2p shifts of Al, Si, P and S were on average 6 to 7% larger than all-electron PySCF's, by up to 0.6 eV, and some metals' were off by as large a share or more. A small shift whose initial- and final-state parts nearly cancel can be off by a larger one. A member with unlike atoms of an element gives the sort that its note names. Unless the quantity names an element, that atom can be of another element from one member to the next, as the one that binds comes first. Outside metals each face has its own zero, its vacuum level, so a change of binding energy between faces includes that of their potentials, and spectra wouldn't show it as it stands. Members can differ in their site and coverage, and their own records have the known errors."], "members": [{"member": "MoF6", "note": "1s of F in MoF6, bonded to Mo, and to Hf of the surface; its sort is unchecked against measurements", "r²SCAN": 693.17, "HSE06": 693.24, "PBEsol": 693.02}, {"member": "WF6", "note": "1s of F in WF6, bonded to W, and to Hf of the surface; its sort is unchecked against measurements", "r²SCAN": 693.43, "HSE06": 693.48, "PBEsol": 693.26}], "agreement": {"margin": 0.1, "all methods": {"on_each_member's_sign": {"agree": 2, "disagree": 0}, "on_each_pair's_order": {"agree": 1, "disagree": 0}}, "HSE06 against r²SCAN": {"on_each_member's_sign": {"agree": 2, "disagree": 0}, "on_each_pair's_order": {"agree": 1, "disagree": 0}, "mean_difference": 0.06, "mean_absolute_difference_as_percent_of_the_mean_size": 0.0, "mean_absolute_difference_in_changes_between_members_as_percent_of_their_mean_size": 7.7}, "PBEsol against r²SCAN": {"on_each_member's_sign": {"agree": 2, "disagree": 0}, "on_each_pair's_order": {"agree": 1, "disagree": 0}, "mean_difference": -0.16, "mean_absolute_difference_as_percent_of_the_mean_size": 0.0, "mean_absolute_difference_in_changes_between_members_as_percent_of_their_mean_size": 7.7}}}, {"quantity": "shift from the substrate's own line, of a surface atom that the species has changed, in eV", "methods_and_checks": ["Plane-wave PAW DFT in VASP 6.6.1, as the difference of total energies with and without a core hole, corrected on a surface for the hole's periodic images. Each functional takes the same structure, which r²SCAN+rVV10 in our DFT code relaxed, mostly from a learned potential's proposal. Each element's binding energies are tied to one measured line, so the functionals' agreement on their size shows little, and it's their changes between members that test them. The runs have a frozen core, and on our test molecules r²SCAN's 2p shifts of Al, Si, P and S were on average 6 to 7% larger than all-electron PySCF's, by up to 0.6 eV, and some metals' were off by as large a share or more. A small shift whose initial- and final-state parts nearly cancel can be off by a larger one. A member with unlike atoms of an element gives the sort that its note names. Unless the quantity names an element, that atom can be of another element from one member to the next, as the one that binds comes first. Outside metals each face has its own zero, its vacuum level, so a change of binding energy between faces includes that of their potentials, and spectra wouldn't show it as it stands. Members can differ in their site and coverage, and their own records have the known errors."], "members": [{"member": "MoF6", "note": "4f7/2 of surface Hf bonded to 3 O and 4 F, and to F of the species; its sort is unchecked against measurements", "r²SCAN": 1.09, "HSE06": 1.14, "PBEsol": 1.03}, {"member": "WF6", "note": "4f7/2 of surface Hf bonded to 3 O and 4 F, and to F of the species; its sort is unchecked against measurements", "r²SCAN": 1.09, "HSE06": 1.13, "PBEsol": 1.04}], "agreement": {"margin": 0.1, "all methods": {"on_each_member's_sign": {"agree": 2, "disagree": 0}, "on_each_pair's_order": {"agree": 0, "disagree": 0, "too_close_to_tell": 1}}, "HSE06 against r²SCAN": {"on_each_member's_sign": {"agree": 2, "disagree": 0}, "on_each_pair's_order": {"agree": 0, "disagree": 0, "too_close_to_tell": 1}, "mean_difference": 0.045, "mean_absolute_difference_as_percent_of_the_mean_size": 4.1, "mean_absolute_difference_in_changes_between_members_as_percent_of_their_mean_size": null}, "PBEsol against r²SCAN": {"on_each_member's_sign": {"agree": 2, "disagree": 0}, "on_each_pair's_order": {"agree": 0, "disagree": 0, "too_close_to_tell": 1}, "mean_difference": -0.055, "mean_absolute_difference_as_percent_of_the_mean_size": 5.0, "mean_absolute_difference_in_changes_between_members_as_percent_of_their_mean_size": null}}}]}